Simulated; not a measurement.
{"formula": "CaAgAlF6", "space_group": "P-31c", "property": "effective masses", "method": {"name": "r²SCAN without spin–orbit coupling or phonons, as the bare bands' conductivity masses, averaged over each edge's carriers at 300 K", "program": "The DFT code and BoltzTraP2 26.3.1", "known_error": "We have no test on bands as narrow as its holes', whose masses depend strongly on the functional, and whose real carriers often hop as small polarons, while in our tests the electrons' masses of 12 semiconductors were 8% off HSE06's."}, "notes": ["A carrier's mass is the harmonic mean over directions.", "The distance to the next band is the least at one k-point, among the states within 0.1 eV of the edge.", "Spin–orbit coupling splits a degenerate valence top, and can make the holes' density-of-states mass lighter.", "Values are capped at 50 mₑ. A heavier mass is only rough, and the interpolation's noise can make it far too light.", "The remaining notes are on the crystal's structure and ground state.", "r²SCAN puts Cu's and Ag's filled d levels too high, so such a compound's gap is typically 1 to 2 eV too narrow, and can close."], "values": {"electron_mass_mₑ": 0.61, "electron_masses_by_direction_mₑ": {"in the ab plane": 0.59, "along c": 0.67}, "electron_density_of_states_mass_mₑ": 0.61, "effective_density_of_conduction_states_at_300_K_per_cm3": 1.2e+19, "conduction_bottom_at": "Γ", "distance_to_the_next_conduction_band_eV": 1.22, "hole_mass_mₑ": "over 50", "hole_masses_by_direction_mₑ": {"in the ab plane": "over 50", "along c": "over 50"}, "hole_density_of_states_mass_mₑ": 50, "effective_density_of_valence_states_at_300_K_per_cm3": 8.9e+21, "valence_top_at": "Γ", "distance_to_the_next_valence_band_eV": 0.0}, "structure": {"cell": {"a": 5.544, "c": 9.011}, "sites": [["Ag", "2c", "1/3", "2/3", 0.25], ["Ca", "2b", 0, 0, 0], ["Al", "2d", "2/3", "1/3", 0.25], ["F", "12i", 0.0812, 0.3861, 0.6327]], "relaxed_in": "r²SCAN", "starting_structure": "a calculated one from the Open Quantum Materials Database"}, "ground_state": {"method": "r²SCAN", "program": "dft", "energy_above_hull_meV_per_atom": 48, "magnetic_order": "none"}, "notes_on_the_results": {"notes": ["Holes, whose edge lies at Γ: 65 mₑ in the ab plane and 600 along c, with a harmonic mean of 92. Their density-of-states mass, with all bands and valleys, is 50.0 mₑ. Two bands meet at the edge, to within 5 meV."]}, "run_times": {"this_property": ["r²SCAN single point with band energies, 2 runs (18 atoms, 48 k-points): 20 s (bands at 40 k-points) and 20 s (bands at 37 k-points) on 4 vCPUs (AMD EPYC).", "r²SCAN single point with band energies, 3 runs (18 atoms, 48 k-points): from 9 s (bands at 49 k-points) to 18 s (bands at 320 k-points) on 16 vCPUs (AMD EPYC), summing to 45 s.", "BoltzTraP2, band interpolation and Boltzmann transport (18 atoms, 5 bands, 106 irreducible k-points): 7 s on 4 vCPUs (AMD EPYC).", "Together these used 15 vCPU-minutes."]}}